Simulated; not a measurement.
{"formula": "InP", "space_group": "F-43m", "property": "a first look at the phonon spectrum and its stability", "method": {"name": "harmonic phonons in a learned potential, starting from the crystal as relaxed in r²SCAN+rVV10", "program": "the learned potential PET-MAD", "settings": {"potential": "PET-MAD"}, "run_in": "PET-MAD", "by_quantity": ["standard entropy: PET-MAD, harmonic, on a structure that the potential relaxed and DFT didn't, at 298 K", "heat capacity: PET-MAD, harmonic, at constant volume, on a structure that the potential relaxed and DFT didn't, at 298 K", "highest phonon at Γ without LO–TO splitting: PET-MAD, harmonic, on a structure that the potential relaxed and DFT didn't"], "in_general": "The potential, and not DFT, relaxes the crystal. Force constants come from moving each atom in a supercell. A potential has no electric fields or spins, so the LO–TO splitting is missing. In PET-MAD, 14 of 217 non-magnetic crystals known at room temperature have imaginary modes, and nine in ten of the stable ones' entropies lie within 8% of measured ones (CRC Handbook; Robie and Hemingway, 1995). The potential gives the forces, and no DFT is run. Our own scripts relax the crystal, and find the force constants and frequencies at the calculated wavevectors. phonopy interpolates, and the scripts sum over its modes."}, "notes": ["Harmonic phonons in the learned potential PET-MAD, which learned r²SCAN, from moving each atom in a supercell at least 20 Å across. The potential itself relaxed the crystal, to 25.71 Å³ per atom, and every value here is for that structure, which DFT didn't relax. The potential has no electric fields, so a polar insulator's LO–TO splitting is missing, and the top of its spectrum may be too low.", "Dispersion: every mode's frequency in cm⁻¹ along three lines from Γ, in the reciprocal axes of the conventional cell, up to the wave that doubles the primitive cell. A point with * is interpolated."], "structure": {"cell": {"a": 5.886}, "sites": [["In", "4a", 0, 0, 0], ["P", "4c", 0.25, 0.25, 0.25]], "relaxed_in": "r²SCAN+rVV10", "starting_structure": "a measured one from the Crystallography Open Database"}, "values": {"has_no_imaginary_phonon_by_a_learned_potential": true, "lowest_optical_phonon_at_Γ_(negative_if_imaginary)_by_a_learned_potential_in_cm⁻¹": 292, "highest_phonon_at_Γ_without_the_LO_shift_by_a_learned_potential_in_cm⁻¹": 292, "lowest_phonon_among_the_waves_that_double_the_cell_(negative_if_imaginary)_by_a_learned_potential_in_cm⁻¹": 54, "most_imaginary_phonon_(negative_or_0_if_there_is_none)_by_a_learned_potential_in_cm⁻¹": 0, "top_of_the_phonon_spectrum_by_a_learned_potential_in_cm⁻¹": 342, "mean_phonon_frequency_by_a_learned_potential_in_cm⁻¹": 202, "ratio_of_the_lowest_phonon_gap's_upper_edge_to_its_lower_(1_if_there_is_no_gap)_by_a_learned_potential": 1.65, "zero-point_energy_by_a_learned_potential_in_meV_per_atom": 37.5, "vibrational_entropy_at_298_K_by_a_learned_potential_in_J/(K·mol_of_atoms)": 32.1, "harmonic_heat_capacity_at_298_K_by_a_learned_potential_in_J/(K·mol_of_atoms)": 22.6}, "notes_on_the_results": {"notes": ["Stability: no mode is imaginary at the wavevectors that were calculated, and the interpolation finds none between them, though it can miss a weak instability to a uniform strain.", "At Γ the optical modes are at 292 (×3) cm⁻¹. The whole spectrum's top is 342 cm⁻¹.", "On the zone's boundary, where a wave doubles the cell, the lowest mode at each point is 54 cm⁻¹ at L and 69 cm⁻¹ at X. The softest has 83% of its kinetic energy on In and 17% on P, and moves the atoms mostly across the wavevector. In moves furthest.", "Branches, with each element's share of their kinetic energy: 3 from 0 to 175 cm⁻¹ (89% In, 11% P); 3 from 288 to 342 cm⁻¹ (89% P, 11% In). The gap between them is 113 cm⁻¹ wide, and the frequency of its upper edge is 1.65 times that of its lower edge.", "The mean frequency is 202 cm⁻¹. By element it is 120 for In and 283 for P. At 298 K the root-mean-square displacement along one axis is 0.101 Å for In and 0.095 Å for P.", "The zero-point energy is 37.5 meV per atom, and the vibrational free energy, with it, is −14 meV per atom at 298 K, −143 at 600 K and −373 at 1000 K. At 298 K the entropy is 32.1 and the heat capacity at constant volume 22.6 J/(K·mol of atoms), which is 91% of 3R. These leave out anharmonicity, thermal expansion and any part of the electrons or spins.", "Along (ζ, 0, 0), ζ = 0: 0 (×3), 292 (×3); ζ = 1/4*: 43 (×2), 58, 298 (×2), 320; ζ = 1/2: 60 (×2), 117, 303 (×2), 329; ζ = 3/4*: 67 (×2), 159, 309 (×2), 317; ζ = 1: 69 (×2), 175, 310 (×2), 311.", "Along (ζ, ζ, 0), ζ = 0: as above; ζ = 1/4: 37, 54, 88, 293, 298, 340; ζ = 1/2: 61, 88, 140, 298, 299, 333; ζ = 3/4: 69, 93, 161, 294, 306, 330; ζ = 1: 69 (×2), 175, 310 (×2), 311.", "Along (ζ, ζ, ζ), ζ = 0: as above; ζ = 1/8*: 30 (×2), 59, 294 (×2), 321; ζ = 1/4*: 46 (×2), 110, 298 (×2), 337; ζ = 3/8*: 51 (×2), 152, 299 (×2), 321; ζ = 1/2: 54 (×2), 165, 298 (×2), 319."]}, "run_times": {"this_calculation": ["The learned potential PET-MAD, relaxation, and finite-displacement phonons in a supercell (256 atoms, 12 displacements): 25 s on 4 vCPUs (AMD EPYC).", "phonopy, phonon spectrum and thermal properties from given force constants (2 atoms): 2 s on 4 vCPUs (AMD EPYC).", "phonopy, phonon dispersion from given force constants (2 atoms): 1 s on 4 vCPUs (AMD EPYC).", "Together these used 1.9 vCPU-minutes."]}}